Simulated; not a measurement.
{"formula": "RbLuO2", "space_group": "R-3m", "property": "band gap under pressure", "method": {"name": "r²SCAN, from cells of slightly less and more volume with the shape and atoms relaxed, at 0 K", "program": "dft", "known_error": "In our tests of r²SCAN on nine mostly stiff crystals without moments, the gap's dE/d ln V was on average 1.0 eV from the measured one and its dE/dP 7 meV per GPa, though a soft crystal's error per GPa can be many times that."}, "notes": ["The remaining notes are on the crystal's structure and ground state.", "The gap in r²SCAN is typically 20 to 30% too narrow, by our tests."], "caution": "Some of these results are doubtful; see the notes after them.", "values": {"gap_slope_with_pressure_meV_per_GPa": -6.1, "gap_slope_with_log_volume_eV": 0.57, "least_direct_gap_slope_with_log_volume_eV": null, "hydrostatic_bulk_modulus_GPa": 93.6}, "structure": {"cell": {"a": 3.4, "c": 19.464}, "sites": [["Rb", "3a", 0, 0, 0], ["Lu", "3b", 0, 0, 0.5], ["O", "6c", 0, 0, 0.2246]], "relaxed_in": "r²SCAN", "starting_structure": "a measured one from the Crystallography Open Database"}, "ground_state": {"method": "r²SCAN", "program": "dft", "energy_above_hull_meV_per_atom": 0, "band_gap_eV": 3.8, "magnetic_order": "none"}, "notes_on_the_results": {"notes": ["With 2% less and more volume (steps of 0.02 in ln V), and the shape and atoms relaxed, the pressure changes by +1.96 and −1.78 GPa, which is a bulk modulus of 93.6 GPa. Each 1% of volume changes a by 0.30% and c by 0.40%.", "The r²SCAN gap changes by −14 meV when squeezed and by +9 meV when stretched, so dE/d ln V is 0.57 eV and dE/dP is −6.1 meV per GPa.", "The least direct gap changes by +26 meV when squeezed and by −143 meV when stretched. Those make no single slope. The squeezed side alone gives a dE/d ln V of −1.29 eV and the stretched side −7.15, and neither counts as a result.", "A slope of under 1 eV in the volume is within the method's error, so even its sign is unsure."]}, "run_times": {"this_property": ["r²SCAN relaxation in a fixed cell, 5 runs (4 atoms, 722 k-points): from 7 s (1 step) to 12 s (3 steps) on 4 vCPUs (AMD EPYC), summing to 48 s.", "r²SCAN single point with band energies, 3 runs (4 atoms, 196 k-points, bands at 57 k-points): 6 s each on 4 vCPUs (AMD EPYC), summing to 18 s.", "Together these used 4.4 vCPU-minutes."]}}